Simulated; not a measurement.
{"formula": "PuSnOSe2", "space_group": "P4/nmm", "property": "band gap", "method": {"name": "HSE06, without phonons or spin–orbit coupling", "program": "dft", "known_error": "In our tests HSE06 left no gap in two magnets that are measured to have one of about 1 eV or more."}, "notes": ["The calculation keeps the crystal's symmetry, so it could miss a gap that needs orbitals or charges to order, or atoms to pair.", "The remaining notes are on the crystal's structure and ground state.", "One compound that might be among its lowest competing phases, Pu₃O₃Se₂ (structure by analogy, space group Pnma, with 32 atoms in its primitive cell), went uncalculated, so the energy above the hull may be too low.", "A partly filled 5f shell has several states in r²SCAN, and a calculation can end in one that is up to 0.1 eV per atom above the lowest, with another gap and another ranking of the magnetic orders.", "r²SCAN puts the filled 5f levels of plutonium too high and the empty ones too low, which can close a gap, and then makes its magnetic order unreliable.", "r²SCAN+rVV10 can give a metal moments that are too large, or that the real one lacks, and can choose the wrong order."], "caution": "Some of these results are doubtful; see the notes after them.", "structure": {"origin_choice": 2, "cell": {"a": 3.962, "c": 13.986}, "sites": [["Pu", "2c", 0.25, 0.25, 0.0877], ["Sn", "2c", 0.25, 0.25, 0.6219], ["O", "2a", 0.75, 0.25, 0], ["Se", "2c", 0.25, 0.25, 0.3913], ["Se", "2c", 0.25, 0.25, 0.8149]], "relaxed_in": "r²SCAN+rVV10", "starting_structure": "a calculated one from the Alexandria database"}, "values": {"band_gap_eV": 0.0}, "ground_state": {"method": "r²SCAN+rVV10", "program": "dft", "energy_above_hull_meV_per_atom": 0, "band_gap_eV": 0.0, "band_gap_with_spin_orbit_eV": 0.0, "magnetic_order": "ferromagnetic", "kind_of_order_is_decided_in_this_method": false}, "notes_on_the_results": {"notes": ["Neither spin has a gap at the Fermi level in HSE06.", "HSE06's state is the lower of two that were found with the d or f orbitals filled differently, by 14 meV per atom.", "The remaining notes are on the crystal's structure and ground state.", "The ground state's moments on plutonium are the spins alone, without the orbital moments that spin–orbit coupling brings. The real moments on plutonium, and their order, may be quite different, or they may vanish.", "The magnetic order is undecided, since an order that lay near or below parallel spins in rougher runs has no final run on this structure.", "A distortion to a lower symmetry shifts atoms by up to 0.01 Å, which is averaged out in the structure that is given."]}, "run_times": {"this_property": ["HSE06 single point with band energies, 4 runs (40 atoms, 9 k-points, bands at 3 k-points, spin-polarised): 26 to 80 min each on 32 vCPUs, summing to 3.3 h.", "PBEsol+U single point, 3 runs (40 atoms, 9 k-points, spin-polarised): 2.1 to 4.4 min each on 4 vCPUs (AMD EPYC), summing to 9.1 min.", "PBEsol+U single point (40 atoms, 9 k-points, spin-polarised): 6.6 min on 16 vCPUs (AMD EPYC).", "PBEsol+U search for the lowest filling of the orbitals (40 atoms, 9 k-points, spin-polarised, light settings): 41 min on 16 vCPUs (Intel Xeon).", "HSE06 single point with band energies, with its SCF unconverged (40 atoms, 9 k-points, bands at 3 k-points, spin-polarised): 4.9 min on 32 vCPUs (Intel Xeon).", "Together these used 120 vCPU-hours."]}}